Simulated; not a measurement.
{"material": "Si₀.₈₇₅Ge₀.₁₂₅/Si₀.₉₀₆₂₅Sn₀.₀₉₃₇₅ on Ge(110)", "family": "junctions of silicon, germanium and tin", "design": {"substrate": "Ge", "face": "110", "first": "Si0.875Ge0.125", "second": "Si0.90625Sn0.09375"}, "junction": "Si₀.₈₇₅Ge₀.₁₂₅/Si₀.₉₀₆₂₅Sn₀.₀₉₃₇₅ on Ge(110)", "substrate": "Ge", "face": "110", "method": "VASP. Each layer is strained to the substrate's lattice and relaxed in r²SCAN+rVV10. Its band edges are HSE06's, plus the shift that spin–orbit coupling gives the valence edge in r²SCAN. A superlattice of the two, relaxed in r²SCAN, lines them up. An alloy's conduction edge is the centre of its lowest unfolded valley. Its valence edge comes from the centre of its cell's three top levels, split again by the standard three-band formula, with its parents' calculated splitting under this strain and the cell's own strength of spin–orbit coupling.", "check_against_measurements": {"summary": "Against 19 measured junctions on (001), the barrier for holes missed by 0.10 eV on average, which passed narrowly. Most were measured by only one laboratory each, 17 have pure silicon as one side, and only three differ in tin, by up to 10%. The four barriers for electrons all join silicon to alloys with at most 35% germanium, so those in germanium-rich or tin alloys are unchecked, as are junctions of germanium with its tin alloys, the (110) face and the gaps.", "properties": {"barrier for holes": {"bar": "met", "least_change_taken_as_resolved": "0.2 eV"}, "barrier for electrons": {"bar": "missed, with only four measured junctions against the six needed, though those were 0.05 eV off on average", "least_change_taken_as_resolved": "0.2 eV"}}}, "limits": "The atoms are at rest and the interfaces abrupt. Each layer is taken as coherent and uniform, whether or not it could be grown so. This method's gaps are mostly too small, by up to about 0.3 eV in cubic III–V compounds, 0.5 in cubic II–VI ones and 0.9 in ZnO, so it can close a narrow gap that is really open. Against the centre of the top levels in cells of 256 atoms, in r²SCAN without spin–orbit coupling, an alloy's valence edge was mostly within 0.04 eV, but up to 0.12 too low in alloys of very unlike anions, whose highest, partly localised level lay up to 0.18 above it. The small cell also mixes the valleys, so the conduction edge can lie 0.3 eV above the cell's lowest level, and is then uncertain by about 0.1.", "definition": "A barrier is the step in energy that a carrier meets in passing from the first layer into the second, as the mean of the superlattice's two interfaces. For electrons it is the second layer's conduction edge less the first's, and for holes the first layer's valence edge less the second's.", "barriers_eV": {"HSE06": {"electrons": 0.016, "holes": -0.035}, "HSE06 with spin–orbit coupling": {"electrons": 0.016, "holes": -0.049}}, "alignment_as_calculated": "of type II, with electrons in the first layer and holes in the second, whose edges lie 0.77 eV apart, though its smaller barrier is near enough to zero for the method's error to change the type", "first_layer": {"material": "Si0.875Ge0.125", "cell": "one special quasirandom structure of 32 atoms", "unstrained_a_by_Vegards_law_A": 5.459, "mean_strain_in_plane_percent": 3.5, "strain_along_growth_axis_percent": -1.47, "mean_tensile_stress_in_plane_GPa": 7.1, "mean_bond_lengths_A": {"Ge–Ge": 2.494, "Si–Ge": 2.431, "Si–Si": 2.4}, "band_gap_eV": {"HSE06": 0.827, "HSE06 with spin–orbit coupling": 0.824}, "HSE06_valleys_above_conduction_edge_eV": {"X": [0.12, 0.14, 0.0], "Δ": [0.0, 0.0, 0.05], "L": [0.44, 0.42, 0.89, 0.88], "Γ": [1.58]}, "splitting_of_top_two_valence_bands_from_its_parents_under_this_strain_eV": 0.412, "small_cells_own_highest_level_above_the_valence_edge_eV": -0.019, "structure_before_relaxing": {"cell_A": [[7.99, 0.0, 0.0], [0.0, 11.3, 0.0], [0.0, 0.0, 7.563]], "symbols": ["Si", "Si", "Si", "Si", "Si", "Si", "Si", "Ge", "Si", "Si", "Si", "Si", "Si", "Ge", "Si", "Ge", "Si", "Si", "Si", "Si", "Si", "Si", "Si", "Si", "Si", "Si", "Si", "Si", "Si", "Si", "Ge", "Si"], "positions_A": [[0.0, 0.0, 0.945], [0.0, 1.412, 2.836], [1.998, 2.825, 2.836], [1.998, 4.238, 0.945], [0.0, 0.0, 4.727], [0.0, 1.412, 6.617], [1.998, 2.825, 6.617], [1.998, 4.238, 4.727], [0.0, 5.65, 0.945], [0.0, 7.062, 2.836], [1.998, 8.475, 2.836], [1.998, 9.888, 0.945], [0.0, 5.65, 4.727], [0.0, 7.062, 6.617], [1.998, 8.475, 6.617], [1.998, 9.888, 4.727], [3.995, 0.0, 0.945], [3.995, 1.412, 2.836], [5.993, 2.825, 2.836], [5.993, 4.238, 0.945], [3.995, 0.0, 4.727], [3.995, 1.412, 6.617], [5.993, 2.825, 6.617], [5.993, 4.238, 4.727], [3.995, 5.65, 0.945], [3.995, 7.062, 2.836], [5.993, 8.475, 2.836], [5.993, 9.888, 0.945], [3.995, 5.65, 4.727], [3.995, 7.062, 6.617], [5.993, 8.475, 6.617], [5.993, 9.888, 4.727]]}, "structure_after_relaxing": {"cell_A": [[7.99, 0.0, 0.0], [0.0, 11.3, 0.0], [0.0, 0.0, 7.607]], "symbols": ["Si", "Si", "Si", "Si", "Si", "Si", "Si", "Ge", "Si", "Si", "Si", "Si", "Si", "Ge", "Si", "Ge", "Si", "Si", "Si", "Si", "Si", "Si", "Si", "Si", "Si", "Si", "Si", "Si", "Si", "Si", "Ge", "Si"], "positions_A": [[-0.001, -0.016, 0.955], [-0.003, 1.431, 2.845], [2.001, 2.784, 2.83], [2.0, 4.236, 0.959], [-0.023, 0.012, 4.751], [-0.007, 1.426, 6.664], [1.997, 2.791, 6.679], [2.0, 4.245, 4.746], [-0.0, 5.603, 0.979], [-0.007, 7.074, 2.845], [1.997, 8.439, 2.83], [2.002, 9.901, 0.956], [-0.023, 5.631, 4.726], [0.021, 7.058, 6.664], [2.024, 8.46, 6.679], [2.002, 9.91, 4.75], [3.997, -0.01, 0.959], [3.998, 1.434, 2.845], [5.989, 2.813, 2.847], [5.99, 4.248, 0.954], [4.019, 0.018, 4.746], [4.002, 1.426, 6.664], [5.993, 2.817, 6.661], [5.989, 4.248, 4.751], [3.994, 5.624, 0.956], [4.002, 7.078, 2.845], [5.992, 8.469, 2.847], [5.989, 9.929, 0.979], [4.017, 5.652, 4.75], [3.977, 7.056, 6.664], [5.966, 8.486, 6.661], [5.989, 9.929, 4.726]]}}, "second_layer": {"material": "Si0.90625Sn0.09375", "cell": "one special quasirandom structure of 32 atoms", "unstrained_a_by_Vegards_law_A": 5.535, "mean_strain_in_plane_percent": 2.08, "strain_along_growth_axis_percent": -0.97, "mean_tensile_stress_in_plane_GPa": 4.2, "mean_bond_lengths_A": {"Si–Si": 2.396, "Si–Sn": 2.549, "Sn–Sn": 2.723}, "band_gap_eV": {"HSE06": 0.808, "HSE06 with spin–orbit coupling": 0.791}, "HSE06_valleys_above_conduction_edge_eV": {"X": [0.13, 0.14, 0.0], "Δ": [0.03, 0.03, 0.02], "L": [0.53, 0.55, 0.86, 0.86], "Γ": [1.62]}, "splitting_of_top_two_valence_bands_from_its_parents_under_this_strain_eV": 0.223, "small_cells_own_highest_level_above_the_valence_edge_eV": -0.006, "structure_before_relaxing": {"cell_A": [[7.99, 0.0, 0.0], [0.0, 11.3, 0.0], [0.0, 0.0, 7.732]], "symbols": ["Si", "Si", "Si", "Si", "Si", "Si", "Si", "Si", "Si", "Si", "Si", "Si", "Si", "Si", "Sn", "Si", "Si", "Si", "Si", "Si", "Si", "Si", "Si", "Si", "Si", "Si", "Si", "Si", "Si", "Sn", "Si", "Sn"], "positions_A": [[0.0, 0.0, 0.966], [0.0, 1.412, 2.899], [1.998, 2.825, 2.899], [1.998, 4.238, 0.966], [0.0, 0.0, 4.832], [0.0, 1.412, 6.765], [1.998, 2.825, 6.765], [1.998, 4.238, 4.832], [0.0, 5.65, 0.966], [0.0, 7.062, 2.899], [1.998, 8.475, 2.899], [1.998, 9.888, 0.966], [0.0, 5.65, 4.832], [0.0, 7.062, 6.765], [1.998, 8.475, 6.765], [1.998, 9.888, 4.832], [3.995, 0.0, 0.966], [3.995, 1.412, 2.899], [5.993, 2.825, 2.899], [5.993, 4.238, 0.966], [3.995, 0.0, 4.832], [3.995, 1.412, 6.765], [5.993, 2.825, 6.765], [5.993, 4.238, 4.832], [3.995, 5.65, 0.966], [3.995, 7.062, 2.899], [5.993, 8.475, 2.899], [5.993, 9.888, 0.966], [3.995, 5.65, 4.832], [3.995, 7.062, 6.765], [5.993, 8.475, 6.765], [5.993, 9.888, 4.832]]}, "structure_after_relaxing": {"cell_A": [[7.99, 0.0, 0.0], [0.0, 11.3, 0.0], [0.0, 0.0, 7.751]], "symbols": ["Si", "Si", "Si", "Si", "Si", "Si", "Si", "Si", "Si", "Si", "Si", "Si", "Si", "Si", "Sn", "Si", "Si", "Si", "Si", "Si", "Si", "Si", "Si", "Si", "Si", "Si", "Si", "Si", "Si", "Sn", "Si", "Sn"], "positions_A": [[-0.008, 0.042, 1.013], [-0.001, 1.482, 2.887], [1.977, 2.817, 2.886], [1.978, 4.217, 0.989], [0.097, 0.146, 4.807], [0.02, 1.453, 6.802], [1.997, 2.842, 6.803], [1.978, 4.215, 4.823], [-0.002, 5.585, 0.994], [0.012, 7.047, 2.888], [1.995, 8.481, 2.899], [1.988, 10.023, 1.097], [-0.024, 5.611, 4.823], [-0.083, 6.943, 6.805], [1.888, 8.567, 6.774], [1.985, 10.037, 4.706], [4.015, 0.018, 0.99], [3.996, 1.475, 2.888], [6.01, 2.79, 2.905], [6.003, 4.191, 1.007], [3.904, 0.12, 4.825], [3.974, 1.451, 6.801], [5.99, 2.816, 6.782], [6.002, 4.193, 4.804], [3.986, 5.488, 1.097], [3.976, 7.031, 2.883], [5.989, 8.357, 2.803], [6.021, 9.906, 1.003], [4.004, 5.515, 4.711], [4.084, 6.958, 6.796], [6.12, 8.457, 6.904], [6.013, 9.925, 4.828]]}}, "superlattice_before_relaxing": {"cell_A": [[7.99, 0.0, 0.0], [0.0, 11.3, 0.0], [0.0, 0.0, 30.717]], "symbols": ["Si", "Si", "Si", "Si", "Si", "Si", "Si", "Ge", "Si", "Si", "Si", "Si", "Si", "Ge", "Si", "Ge", "Si", "Si", "Si", "Si", "Si", "Si", "Si", "Si", "Si", "Si", "Si", "Si", "Si", "Si", "Ge", "Si", "Si", "Si", "Si", "Si", "Si", "Si", "Si", "Ge", "Si", "Si", "Si", "Si", "Si", "Ge", "Si", "Ge", "Si", "Si", "Si", "Si", "Si", "Si", "Si", "Si", "Si", "Si", "Si", "Si", "Si", "Si", "Ge", "Si", "Si", "Si", "Si", "Si", "Si", "Si", "Si", "Si", "Si", "Si", "Si", "Si", "Si", "Si", "Sn", "Si", "Si", "Si", "Si", "Si", "Si", "Si", "Si", "Si", "Si", "Si", "Si", "Si", "Si", "Sn", "Si", "Sn", "Si", "Si", "Si", "Si", "Si", "Si", "Si", "Si", "Si", "Si", "Si", "Si", "Si", "Si", "Sn", "Si", "Si", "Si", "Si", "Si", "Si", "Si", "Si", "Si", "Si", "Si", "Si", "Si", "Si", "Sn", "Si", "Sn"], "positions_A": [[7.99, 11.284, 0.955], [7.987, 1.431, 2.845], [2.001, 2.784, 2.83], [2.0, 4.236, 0.959], [7.968, 0.012, 4.751], [7.983, 1.426, 6.664], [1.997, 2.791, 6.679], [2.0, 4.245, 4.746], [7.99, 5.603, 0.979], [7.983, 7.074, 2.845], [1.997, 8.439, 2.83], [2.002, 9.901, 0.956], [7.968, 5.631, 4.726], [0.021, 7.058, 6.664], [2.024, 8.46, 6.679], [2.002, 9.91, 4.75], [3.997, 11.29, 0.959], [3.998, 1.434, 2.845], [5.989, 2.813, 2.847], [5.99, 4.248, 0.954], [4.019, 0.018, 4.746], [4.002, 1.426, 6.664], [5.993, 2.817, 6.661], [5.989, 4.248, 4.751], [3.994, 5.624, 0.956], [4.002, 7.078, 2.845], [5.992, 8.469, 2.847], [5.989, 9.929, 0.979], [4.017, 5.652, 4.75], [3.977, 7.056, 6.664], [5.966, 8.486, 6.661], [5.989, 9.929, 4.726], [7.99, 11.284, 8.562], [7.987, 1.431, 10.452], [2.001, 2.784, 10.437], [2.0, 4.236, 8.566], [7.968, 0.012, 12.358], [7.983, 1.426, 14.271], [1.997, 2.791, 14.286], [2.0, 4.245, 12.353], [7.99, 5.603, 8.586], [7.983, 7.074, 10.452], [1.997, 8.439, 10.437], [2.002, 9.901, 8.563], [7.968, 5.631, 12.334], [0.021, 7.058, 14.271], [2.024, 8.46, 14.286], [2.002, 9.91, 12.357], [3.997, 11.29, 8.566], [3.998, 1.434, 10.452], [5.989, 2.813, 10.454], [5.99, 4.248, 8.561], [4.019, 0.018, 12.353], [4.002, 1.426, 14.271], [5.993, 2.817, 14.268], [5.989, 4.248, 12.358], [3.994, 5.624, 8.563], [4.002, 7.078, 10.452], [5.992, 8.469, 10.454], [5.989, 9.929, 8.586], [4.017, 5.652, 12.357], [3.977, 7.056, 14.271], [5.966, 8.486, 14.268], [5.989, 9.929, 12.333], [7.982, 0.042, 16.227], [7.989, 1.482, 18.101], [1.977, 2.817, 18.1], [1.978, 4.217, 16.203], [0.097, 0.146, 20.021], [0.02, 1.453, 22.016], [1.997, 2.842, 22.017], [1.978, 4.215, 20.037], [7.989, 5.585, 16.208], [0.012, 7.047, 18.103], [1.995, 8.481, 18.113], [1.988, 10.023, 16.311], [7.966, 5.611, 20.037], [7.907, 6.943, 22.019], [1.888, 8.567, 21.988], [1.985, 10.037, 19.92], [4.015, 0.018, 16.204], [3.996, 1.475, 18.102], [6.01, 2.79, 18.119], [6.003, 4.191, 16.221], [3.904, 0.12, 20.039], [3.974, 1.451, 22.016], [5.99, 2.816, 21.996], [6.002, 4.193, 20.018], [3.986, 5.488, 16.311], [3.976, 7.031, 18.097], [5.989, 8.357, 18.017], [6.021, 9.906, 16.217], [4.004, 5.515, 19.925], [4.084, 6.958, 22.01], [6.12, 8.457, 22.119], [6.013, 9.925, 20.042], [7.982, 0.042, 23.978], [7.989, 1.482, 25.853], [1.977, 2.817, 25.851], [1.978, 4.217, 23.954], [0.097, 0.146, 27.772], [0.02, 1.453, 29.768], [1.997, 2.842, 29.769], [1.978, 4.215, 27.789], [7.989, 5.585, 23.96], [0.012, 7.047, 25.854], [1.995, 8.481, 25.865], [1.988, 10.023, 24.062], [7.966, 5.611, 27.788], [7.907, 6.943, 29.77], [1.888, 8.567, 29.74], [1.985, 10.037, 27.672], [4.015, 0.018, 23.956], [3.996, 1.475, 25.853], [6.01, 2.79, 25.871], [6.003, 4.191, 23.973], [3.904, 0.12, 27.79], [3.974, 1.451, 29.767], [5.99, 2.816, 29.747], [6.002, 4.193, 27.769], [3.986, 5.488, 24.063], [3.976, 7.031, 25.849], [5.989, 8.357, 25.768], [6.021, 9.906, 23.969], [4.004, 5.515, 27.676], [4.084, 6.958, 29.762], [6.12, 8.457, 29.87], [6.013, 9.925, 27.794]]}, "superlattice_after_relaxing": {"cell_A": [[7.99, 0.0, 0.0], [0.0, 11.3, 0.0], [0.0, 0.0, 30.717]], "symbols": ["Si", "Si", "Si", "Si", "Si", "Si", "Si", "Ge", "Si", "Si", "Si", "Si", "Si", "Ge", "Si", "Ge", "Si", "Si", "Si", "Si", "Si", "Si", "Si", "Si", "Si", "Si", "Si", "Si", "Si", "Si", "Ge", "Si", "Si", "Si", "Si", "Si", "Si", "Si", "Si", "Ge", "Si", "Si", "Si", "Si", "Si", "Ge", "Si", "Ge", "Si", "Si", "Si", "Si", "Si", "Si", "Si", "Si", "Si", "Si", "Si", "Si", "Si", "Si", "Ge", "Si", "Si", "Si", "Si", "Si", "Si", "Si", "Si", "Si", "Si", "Si", "Si", "Si", "Si", "Si", "Sn", "Si", "Si", "Si", "Si", "Si", "Si", "Si", "Si", "Si", "Si", "Si", "Si", "Si", "Si", "Sn", "Si", "Sn", "Si", "Si", "Si", "Si", "Si", "Si", "Si", "Si", "Si", "Si", "Si", "Si", "Si", "Si", "Sn", "Si", "Si", "Si", "Si", "Si", "Si", "Si", "Si", "Si", "Si", "Si", "Si", "Si", "Si", "Sn", "Si", "Sn"], "positions_A": [[7.981, 11.359, 0.977], [7.974, 1.432, 2.899], [1.991, 2.755, 2.842], [1.979, 4.209, 0.979], [7.971, -0.011, 4.78], [7.984, 1.422, 6.681], [1.998, 2.789, 6.691], [2.008, 4.243, 4.75], [7.976, 5.586, 0.965], [7.982, 7.081, 2.831], [2.0, 8.45, 2.852], [1.988, 10.037, 1.085], [7.976, 5.638, 4.725], [0.025, 7.054, 6.678], [2.028, 8.456, 6.722], [2.009, 9.891, 4.791], [4.022, 11.32, 0.938], [4.019, 1.431, 2.852], [6.004, 2.8, 2.895], [6.007, 4.175, 0.978], [4.02, 0.01, 4.757], [4.004, 1.426, 6.675], [5.995, 2.82, 6.676], [5.989, 4.266, 4.771], [4.003, 5.482, 1.12], [4.007, 7.075, 2.882], [5.996, 8.477, 2.865], [6.027, 9.927, 0.984], [4.015, 5.668, 4.792], [3.975, 7.053, 6.709], [5.965, 8.479, 6.685], [5.987, 9.919, 4.752], [7.989, 11.286, 8.585], [7.987, 1.431, 10.475], [2.0, 2.782, 10.458], [2.0, 4.23, 8.585], [7.965, 0.013, 12.379], [7.976, 1.413, 14.304], [1.995, 2.771, 14.319], [1.999, 4.235, 12.384], [7.991, 5.598, 8.604], [7.984, 7.07, 10.474], [1.998, 8.438, 10.46], [2.002, 9.904, 8.593], [7.967, 5.629, 12.364], [0.017, 7.064, 14.302], [2.025, 8.461, 14.298], [2.001, 9.913, 12.376], [3.999, 11.292, 8.585], [3.999, 1.434, 10.475], [5.99, 2.811, 10.48], [5.991, 4.242, 8.584], [4.02, 0.019, 12.378], [4.007, 1.417, 14.31], [5.993, 2.818, 14.304], [5.99, 4.243, 12.386], [3.995, 5.616, 8.593], [4.001, 7.072, 10.473], [5.992, 8.465, 10.469], [5.991, 9.928, 8.605], [4.017, 5.647, 12.373], [3.977, 7.063, 14.27], [5.962, 8.499, 14.27], [5.989, 9.931, 12.338], [7.992, -0.033, 16.204], [8.003, 1.48, 18.045], [1.987, 2.843, 18.085], [2.001, 4.244, 16.183], [0.093, 0.172, 19.99], [0.019, 1.457, 21.998], [1.996, 2.844, 22.006], [1.973, 4.215, 20.031], [8.004, 5.601, 16.224], [0.015, 7.04, 18.116], [1.993, 8.472, 18.088], [2.004, 9.889, 16.185], [7.96, 5.605, 20.037], [7.902, 6.946, 22.006], [1.884, 8.571, 21.945], [1.977, 10.055, 19.877], [3.99, -0.013, 16.227], [3.978, 1.477, 18.094], [5.998, 2.802, 18.071], [5.985, 4.264, 16.199], [3.902, 0.128, 20.029], [3.972, 1.451, 22.005], [5.988, 2.814, 21.98], [6.004, 4.175, 19.996], [3.977, 5.629, 16.154], [3.971, 7.033, 18.059], [5.988, 8.347, 17.999], [5.983, 9.909, 16.215], [4.007, 5.499, 19.878], [4.085, 6.96, 21.962], [6.12, 8.465, 22.095], [6.016, 9.936, 20.014], [7.982, 0.041, 23.954], [7.989, 1.481, 25.829], [1.978, 2.819, 25.828], [1.978, 4.223, 23.936], [0.097, 0.147, 27.751], [0.027, 1.467, 29.737], [2.0, 2.862, 29.737], [1.979, 4.223, 27.758], [7.987, 5.589, 23.944], [0.01, 7.051, 25.832], [1.994, 8.483, 25.84], [1.987, 10.019, 24.032], [7.966, 5.614, 27.758], [7.908, 6.935, 29.741], [1.885, 8.567, 29.729], [1.983, 10.035, 27.652], [4.012, 0.017, 23.936], [3.995, 1.474, 25.829], [6.007, 2.792, 25.845], [6.001, 4.196, 23.95], [3.901, 0.12, 27.765], [3.97, 1.459, 29.73], [5.99, 2.816, 29.713], [6.002, 4.197, 27.741], [3.986, 5.499, 24.031], [3.978, 7.037, 25.826], [5.99, 8.364, 25.754], [6.018, 9.909, 23.95], [4.005, 5.522, 27.659], [4.079, 6.948, 29.767], [6.121, 8.445, 29.872], [6.012, 9.922, 27.792]]}, "run_times": ["r²SCAN+rVV10 relaxation of a strained layer in VASP, 2 runs (32 atoms): 867 to 988 s each on 16 vCPUs (AMD EPYC, Intel Xeon).", "r²SCAN and HSE06 levels of a strained layer in VASP, 2 runs (32 atoms): 411 to 665 s each on 16 vCPUs (AMD EPYC).", "r²SCAN levels of a strained layer, without and with spin–orbit coupling, in VASP, 2 runs (32 atoms): 258 to 287 s each on 16 vCPUs (AMD EPYC).", "r²SCAN relaxation of the superlattice in VASP (128 atoms): 901 s on 60 vCPUs (Intel Xeon)."]}